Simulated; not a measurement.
{"formula": "LiZnPO4·H2O", "space_group": "Pca2_1", "property": "spin–orbit splittings at the band edges", "method": {"name": "r²SCAN with spin–orbit coupling", "program": "dft", "known_error": "In our tests on 11 semiconductors with no atom heavier than tellurium, r²SCAN's split-off energies were typically 5% under the measured ones (in Carrier and Wei, arXiv:cond-mat/0403409), while its gaps are usually too narrow, and its spin splittings have had only one test against measurement (Sakano et al., arXiv:1205.3005)."}, "notes": ["The bands, and so the gap, were made self-consistent with spin–orbit coupling, with no atom moved.", "Coordinates of k are in the reciprocal axes of the conventional cell.", "The remaining notes are on the crystal's structure and ground state.", "The gap in r²SCAN is typically 20 to 30% too narrow, by our tests."], "structure": {"cell": {"a": 16.541, "b": 5.005, "c": 9.951}, "sites": [["Li", "4a", 0.0019, 0.0249, 0], ["Li", "4a", 0.2493, 0.593, 0.2751], ["Zn", "4a", 0.0551, 0.6156, 0.7548], ["Zn", "4a", 0.1925, 0.9625, 0.5222], ["H", "4a", 0.0606, 0.8306, 0.2178], ["H", "4a", 0.1243, 0.8993, 0.1108], ["H", "4a", 0.1257, 0.4292, 0.1754], ["H", "4a", 0.1881, 0.3536, 0.0662], ["P", "4a", 0.093, 0.487, 0.4496], ["P", "4a", 0.1567, 0.0914, 0.8258], ["O", "4a", 0.0469, 0.5254, 0.3163], ["O", "4a", 0.046, 0.6388, 0.5596], ["O", "4a", 0.072, 0.9648, 0.8418], ["O", "4a", 0.0735, 0.9607, 0.1482], ["O", "4a", 0.0986, 0.1875, 0.4833], ["O", "4a", 0.1495, 0.388, 0.7874], ["O", "4a", 0.1766, 0.4856, 0.1359], ["O", "4a", 0.1778, 0.6122, 0.4345], ["O", "4a", 0.2042, 0.9348, 0.7177], ["O", "4a", 0.2024, 0.0724, 0.9602]], "relaxed_in": "r²SCAN", "starting_structure": "a measured one from the Crystallography Open Database"}, "values": {"r²SCAN_gap_without_the_coupling_eV": 5.08, "r²SCAN_gap_with_the_coupling_eV": 5.08, "valence_top_at": "near k = (0.17, 0.5, 0)", "conduction_bottom_at": "Γ", "valence_spin_splitting_meV": 2, "valence_spin_splitting_coefficient_α_eV_Å": "under 0.05", "conduction_spin_splitting_meV": 0, "conduction_spin_splitting_coefficient_α_eV_Å": "under 0.05"}, "ground_state": {"method": "r²SCAN", "program": "dft", "energy_above_hull_meV_per_atom": 5, "magnetic_order": "none"}, "notes_on_the_results": {"notes": ["Without the coupling, neither edge is a threefold level that lies clear of the other bands, so no split-off energy is given.", "Spins at the valence edge: the band's two branches lie 2.3 meV apart. The edge lies 0.063 Å⁻¹ from the zone-boundary point k = (0, 0.5, 0), where time reversal makes them meet, and under 1 meV higher than the band there. Near that point they have no splitting that is linear in k, or one with a coefficient under 0.05 eV Å. The fit gives about 0.019, which is too small to be resolved here.", "Spins at the conduction edge: the band's two branches lie within 1 meV of each other. Near Γ they have no splitting that is linear in k, or one with a coefficient under 0.05 eV Å."]}, "run_times": {"this_property": ["r²SCAN+SOC single point with band energies (80 atoms, 12 k-points, with a search for the band edges over many further k-points): 10 min on 16 vCPUs (Intel Xeon)."]}}